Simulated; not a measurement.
{"formula": "NaBeF3", "space_group": "C2/c", "property": "electric field gradients and quadrupole couplings", "method": {"name": "r²SCAN", "program": "dft", "known_error": "In our tests on 74 crystals, 83 quadrupole couplings of various elements lay typically 10% from the measured ones, and within 25% four times in five, though small ones can be far off."}, "notes": ["The gradients are for atoms at rest. Vzz is the tensor's principal value of largest size. A coupling is the size of eQVzz/h, for the isotope's tabulated quadrupole moment Q (Stone, IAEA, INDC(NDS)-0833, 2021). A site's number counts its element's sites in the structure's order.", "The remaining notes are on the crystal's structure and ground state.", "The gap of a halide in r²SCAN is typically 25 to 35% too narrow, by our tests."], "structure": {"cell": {"a": 9.666, "b": 9.353, "c": 4.978, "beta": 100.91}, "sites": [["Na", "4e", 0, 0.098, 0.25], ["Na", "4e", 0, 0.6984, 0.25], ["Be", "8f", 0.2095, 0.4128, 0.2731], ["F", "8f", 0.1309, 0.0948, 0.6706], ["F", "8f", 0.1344, 0.2781, 0.1672], ["F", "8f", 0.1572, 0.4644, 0.5466]], "relaxed_in": "r²SCAN", "starting_structure": "a guess, made by putting other elements into another crystal's structure, and relaxing or resizing it with learned potentials"}, "values": {"sites": {"Na1": {"Vzz_1e21_V_per_m2": 0.94, "asymmetry": 0.21, "Vzz_axis": "at 59° to its shortest bond (to F)", "isotope": "23Na", "quadrupole_coupling_size_MHz": 2.36, "highest_NQR_line_MHz": 1.19}, "Na2": {"Vzz_1e21_V_per_m2": -1.28, "asymmetry": 0.11, "Vzz_axis": "towards a neighbouring F", "isotope": "23Na", "quadrupole_coupling_size_MHz": 3.23, "highest_NQR_line_MHz": 1.62}, "Be": {"Vzz_1e21_V_per_m2": -0.39, "asymmetry": 0.63, "isotope": "9Be", "quadrupole_coupling_size_MHz": 0.501, "highest_NQR_line_MHz": 0.267}, "F1": {"Vzz_1e21_V_per_m2": 5.76, "asymmetry": 0.19}, "F2": {"Vzz_1e21_V_per_m2": 6.09, "asymmetry": 0.29}, "F3": {"Vzz_1e21_V_per_m2": 8.25, "asymmetry": 0.44}}}, "ground_state": {"method": "r²SCAN", "program": "dft", "energy_above_hull_meV_per_atom": 0, "magnetic_order": "none"}, "run_times": {"this_property": ["r²SCAN single point with electric field gradients (20 atoms, 196 k-points): 14 s on 16 vCPUs (Intel Xeon)."]}}